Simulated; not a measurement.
{"material": "P4/mmm BaNb₄O₆(001) on Pm-3m ZrRu(110)", "family": "joints between two conductors", "design": {"substrate": "ZrRu", "film": "BaNb4O6", "fit": 1}, "method": "One abrupt interface between two stoichiometric slabs in vacuum, at 0 K, with the film strained to the substrate. Each crystal was relaxed beforehand in r²SCAN+rVV10 in VASP. The learned potential PET-MAD ranked its faces and endings, and with D3 chose the arrangement, and but for a ferromagnet set the film's thinning and inner displacements and each slab's far face, which DFT holds as they are. r²SCAN+rVV10 in our DFT code (PAW, 480 eV, dipole correction) relaxed up to 6 Å on each side of the interface, and the same atoms of each slab alone, for up to three pairs of endings. The values are those of the pair with the highest work of separation less what its two cuts cost in the potential.", "check_against_measurements": {"summary": "The works were compared with published values for 30 pairs. The 6 pairs of solid elements, whose values rest on estimated surface energies, were 0.27 J/m² off (root mean square), but the 24 of a metal on a carbide, nitride or boride, mostly measured as liquid drops and then raised by 28% (the median by which the solid metals' calculated surface energies exceed their liquids' measured surface tensions), were 1.3 J/m² too high on average, and their differences hardly beat predicting none (1.15 against 1.26 J/m²). The work functions of 41 faces, nearly all of elements, were 0.31 eV off, and 0.11 eV too low on average. Works between other compounds, and the distance, are unchecked. About a fifth of the library was added after this comparison: most of its magnets, ordered alloys and semimetals, every crystal of over 24 atoms, and those with Pr, Nd or a noble gas.", "properties": {"work of separation": {"bar": "missed, with an error in a change of 1.18 J/m², against a bar of 0.45 and 1.44 for predicting no change", "least_change_taken_as_resolved": "1.45 J/m²"}, "contact potential": {"bar": "missed, with an error in a change of 0.41 eV, against a bar of 0.30 and 0.82 for predicting no change", "least_change_taken_as_resolved": "0.45 eV"}}}, "known_limit": "Where a line on other endings gives only their values, their warnings weren't printed. Such an ending may have a field, charge in its bands, next to no gap or rearranged atoms, as about half of those in a test of junctions did.", "warnings": ["Nothing tests whether the two crystals would react, or whether this interface could be grown. Other faces, endings or oxygen contents can give very different values."], "substrate": {"formula": "ZrRu", "space_group": "Pm-3m", "lattice_lengths_A": [3.254, 3.254, 3.254], "face": "(110)", "cells_in_the_ending": 1, "outer_planes_before_relaxing": "ZrRu, ZrRu at 2.3 Å", "bare_work_function_eV": 4.29}, "film": {"formula": "BaNb4O6", "space_group": "P4/mmm", "lattice_lengths_A": [4.181, 4.181, 8.195], "face": "(001)", "cells_in_the_ending": 1, "outer_planes_before_relaxing": "NbO₂, Nb₂O at 2.1 Å", "bare_work_function_eV": 3.31}, "fit": "5 cells of BaNb₄O₆(001) on 6 of ZrRu(110), with [2-10] along [1-10], in 89.9 Å² and 170 atoms; the film is strained by +4.4% and −1.6% in the plane and −0.8% along its normal", "values": {"work_of_separation_J_per_m2": 2.05, "shortest_distance_across_A": 2.25, "contact_potential_eV": -0.98}, "standard_errors": {}, "definitions": {"work_of_separation_J_per_m2": "The energy to part the interface into two relaxed slabs, with the film still strained.", "shortest_distance_across_A": "The shortest distance between an atom of the substrate and one of the film.", "contact_potential_eV": "The film's work function less the substrate's, on the bare faces that join."}, "search": ["the learned potential PET-MAD, with D3's dispersion, relaxed 32 placings of 2 pairs of endings, and has a work of separation of 2.32 J/m² for this one", "ZrRu ends, before relaxing and in one cell of its face, in ZrRu, ZrRu at 2.3 Å", "BaNb₄O₆ ends, before relaxing and in one cell of its face, in NbO₂, Nb₂O at 2.1 Å"], "other_endings": ["in the same DFT with BaNb₄O₆ ending in BaO, NbO₂ at 2.0 Å, which ranks 0.81 J/m² behind: contact potential −3.02 eV and work of separation 1.25 J/m²"], "bonding": "shortest distance across 2.25 Å (O–Zr, the film's atom first); contacts within 1.17 times their covalent radii and 0.7 Å of both atoms' shortest: O–Zr 8.9 per nm² at 2.25–2.55 Å, O–Ru 1.1 per nm² at 2.25 Å, Nb–Ru 5.6 per nm² at 2.55–3.17 Å, Nb–Zr 6.7 per nm² at 2.85–3.04 Å", "structure": {"cell_A": [[0.0, 9.204, 0.0], [-9.762, 0.0, 0.0], [0.0, 0.0, 40.32]], "symbols": "Zr Ru Zr Ru Zr Ru Zr Ru Zr Ru Zr Ru Zr Ru Zr Ru Zr Ru Zr Ru Zr Ru Zr Ru Zr Ru Zr Ru Zr Ru Zr Ru Zr Ru Zr Ru Zr Ru Zr Ru Zr Ru Zr Ru Zr Ru Zr Ru Zr Ru Zr Ru Zr Ru Zr Ru Zr Ru Zr Ru Ba O O O Nb Nb Nb O Nb O O Ba O O O Nb Nb Nb O Nb O O Ba O O O Nb Nb Nb O Nb O O Ba O O O Nb Nb Nb O Nb O O Ba O O O Nb Nb Nb O Nb O O Ba O O O Nb Nb Nb O Nb O O Ba O O O Nb Nb Nb O Nb O O Ba O O O Nb Nb Nb O Nb O O Ba O O O Nb Nb Nb O Nb O O Ba O O O Nb Nb Nb O Nb O O", "substrate_atoms": 60, "positions_from_the_learned_potential_A": [[-6.5, 0.0, 7.27], [-4.87, 2.3, 7.52], [-6.5, 2.3, 9.59], [-4.88, 9.2, 9.61], [-6.51, 0.0, 11.93], [-4.88, 2.3, 11.93], [-6.5, 2.33, 14.29], [-4.85, 0.03, 14.26], [-6.34, 9.02, 16.54], [-4.89, 2.3, 16.54], [-6.5, 4.6, 7.27], [-4.87, 6.9, 7.52], [-6.5, 6.9, 9.59], [-4.88, 4.6, 9.61], [-6.51, 4.6, 11.93], [-4.88, 6.9, 11.93], [-6.56, 6.83, 14.19], [-4.91, 4.57, 14.26], [-6.64, 4.65, 16.83], [-4.89, 6.9, 16.22], [-3.25, 0.0, 7.27], [-1.62, 2.3, 7.52], [-3.25, 2.3, 9.59], [-1.63, 9.2, 9.61], [-3.25, 0.0, 11.93], [-1.63, 2.3, 11.93], [-3.27, 2.28, 14.28], [-1.6, 0.04, 14.26], [-3.12, 9.16, 16.81], [-1.71, 2.31, 16.38], [-3.25, 4.6, 7.27], [-1.62, 6.9, 7.52], [-3.25, 6.9, 9.59], [-1.63, 4.6, 9.61], [-3.25, 4.6, 11.93], [-1.63, 6.9, 11.93], [-3.21, 6.97, 14.19], [-1.67, 4.58, 14.24], [-3.42, 4.8, 16.54], [-1.58, 6.98, 16.29], [-9.76, 0.0, 7.27], [-8.13, 2.3, 7.52], [-9.76, 2.3, 9.59], [-8.14, 9.2, 9.61], [0.0, 0.0, 11.93], [-8.14, 2.3, 11.93], [-0.0, 2.3, 14.21], [-8.1, 0.02, 14.23], [-9.48, 0.09, 16.59], [-8.06, 2.29, 16.37], [-9.76, 4.6, 7.27], [-8.13, 6.9, 7.52], [-9.76, 6.9, 9.59], [-8.14, 4.6, 9.61], [0.0, 4.6, 11.93], [-8.14, 6.9, 11.93], [-0.0, 6.9, 14.25], [-8.17, 4.57, 14.26], [-0.28, 4.51, 16.58], [-8.19, 6.82, 16.29], [-1.96, 5.99, 32.91], [-8.81, 5.07, 33.05], [-0.01, 6.91, 31.13], [-0.99, 4.15, 31.12], [-8.8, 5.07, 31.03], [-0.01, 6.9, 29.01], [-0.99, 4.15, 29.0], [-1.97, 5.99, 29.03], [-8.8, 5.07, 27.01], [-0.01, 6.91, 26.91], [-0.99, 4.14, 26.92], [-1.96, 5.99, 24.95], [-8.8, 5.07, 24.95], [-0.01, 6.91, 23.1], [-0.98, 4.13, 22.97], [-8.8, 5.05, 22.91], [-0.01, 6.9, 21.03], [-1.01, 4.13, 20.84], [-1.96, 5.98, 20.94], [-8.69, 5.24, 18.98], [-0.01, 6.91, 18.98], [-0.83, 4.2, 18.78], [-7.82, 7.83, 32.91], [-4.91, 6.91, 33.05], [-5.87, 8.75, 31.13], [-6.85, 5.99, 31.12], [-4.89, 6.91, 31.03], [-5.87, 8.74, 29.01], [-6.84, 5.99, 29.0], [-7.82, 7.83, 29.03], [-4.89, 6.91, 27.01], [-5.87, 8.75, 26.91], [-6.85, 5.98, 26.92], [-7.82, 7.83, 24.95], [-4.89, 6.91, 24.95], [-5.88, 8.74, 22.98], [-6.82, 5.96, 23.02], [-4.89, 6.91, 22.9], [-5.9, 8.78, 20.87], [-6.86, 5.98, 20.95], [-7.82, 7.84, 20.94], [-4.88, 6.91, 18.69], [-5.98, 8.76, 18.74], [-6.71, 5.88, 18.83], [-0.01, 2.31, 32.91], [-6.86, 1.38, 33.05], [-7.82, 3.23, 31.13], [-8.8, 0.46, 31.12], [-6.85, 1.39, 31.03], [-7.82, 3.22, 29.01], [-8.8, 0.47, 29.0], [-0.02, 2.3, 29.03], [-6.85, 1.38, 27.01], [-7.82, 3.22, 26.91], [-8.8, 0.46, 26.92], [-0.01, 2.3, 24.95], [-6.85, 1.38, 24.95], [-7.83, 3.22, 22.95], [-8.81, 0.48, 22.97], [-6.86, 1.37, 22.88], [-7.78, 3.18, 20.86], [-8.78, 0.48, 20.85], [-0.01, 2.31, 20.87], [-6.86, 1.5, 18.81], [-7.71, 3.37, 18.68], [-8.95, 0.41, 18.78], [-5.87, 4.15, 32.91], [-2.95, 3.22, 33.05], [-3.92, 5.07, 31.13], [-4.9, 2.31, 31.12], [-2.94, 3.23, 31.03], [-3.92, 5.06, 29.01], [-4.89, 2.31, 29.0], [-5.87, 4.15, 29.03], [-2.94, 3.22, 27.01], [-3.92, 5.07, 26.91], [-4.89, 2.3, 26.92], [-5.87, 4.14, 24.95], [-2.94, 3.23, 24.95], [-3.91, 5.07, 22.98], [-4.89, 2.3, 22.98], [-2.93, 3.24, 22.88], [-3.87, 5.02, 20.87], [-4.89, 2.31, 20.92], [-5.85, 4.15, 20.9], [-2.93, 3.11, 18.81], [-3.8, 5.06, 18.75], [-4.89, 2.3, 18.78], [-3.91, 0.47, 32.91], [-1.0, 8.75, 33.05], [-1.96, 1.39, 31.13], [-2.94, 7.83, 31.12], [-0.99, 8.75, 31.03], [-1.96, 1.38, 29.01], [-2.94, 7.83, 29.0], [-3.92, 0.46, 29.03], [-0.99, 8.75, 27.01], [-1.97, 1.38, 26.91], [-2.94, 7.82, 26.92], [-3.91, 0.46, 24.95], [-0.99, 8.75, 24.95], [-1.96, 1.39, 22.96], [-2.96, 7.85, 23.02], [-0.98, 8.76, 22.91], [-2.0, 1.42, 20.86], [-2.92, 7.84, 20.95], [-3.94, 0.46, 20.91], [-1.09, 8.59, 18.99], [-2.08, 1.24, 18.68], [-3.07, 7.93, 18.83]], "relaxed_positions_A": [[-6.5, 0.0, 7.27], [-4.87, 2.3, 7.52], [-6.5, 2.3, 9.59], [-4.88, 9.2, 9.61], [-6.51, 0.0, 11.93], [-4.88, 2.3, 11.93], [-6.49, 2.33, 14.27], [-4.86, 0.02, 14.22], [-6.35, 9.01, 16.55], [-4.88, 2.3, 16.57], [-6.5, 4.6, 7.27], [-4.87, 6.9, 7.52], [-6.5, 6.9, 9.59], [-4.88, 4.6, 9.61], [-6.51, 4.6, 11.93], [-4.88, 6.9, 11.93], [-6.55, 6.85, 14.18], [-4.9, 4.59, 14.22], [-6.64, 4.66, 16.82], [-4.88, 6.9, 16.21], [-3.25, 0.0, 7.27], [-1.62, 2.3, 7.52], [-3.25, 2.3, 9.59], [-1.63, 9.2, 9.61], [-3.25, 0.0, 11.93], [-1.63, 2.3, 11.93], [-3.27, 2.28, 14.27], [-1.6, 0.03, 14.23], [-3.13, 9.14, 16.81], [-1.71, 2.3, 16.35], [-3.25, 4.6, 7.27], [-1.62, 6.9, 7.52], [-3.25, 6.9, 9.59], [-1.63, 4.6, 9.61], [-3.25, 4.6, 11.93], [-1.63, 6.9, 11.93], [-3.21, 6.96, 14.18], [-1.67, 4.59, 14.21], [-3.41, 4.8, 16.55], [-1.56, 6.98, 16.3], [-9.76, 0.0, 7.27], [-8.13, 2.3, 7.52], [-9.76, 2.3, 9.59], [-8.14, 9.2, 9.61], [0.0, 0.0, 11.93], [-8.14, 2.3, 11.93], [-0.0, 2.3, 14.21], [-8.09, 0.01, 14.2], [-9.49, 0.1, 16.58], [-8.05, 2.3, 16.35], [-9.76, 4.6, 7.27], [-8.13, 6.9, 7.52], [-9.76, 6.9, 9.59], [-8.14, 4.6, 9.61], [0.0, 4.6, 11.93], [-8.14, 6.9, 11.93], [-0.0, 6.9, 14.24], [-8.17, 4.57, 14.23], [-0.28, 4.49, 16.58], [-8.2, 6.83, 16.3], [-1.96, 5.99, 32.92], [-8.81, 5.07, 33.05], [-0.01, 6.91, 31.14], [-0.99, 4.15, 31.13], [-8.79, 5.07, 31.03], [-0.01, 6.91, 29.02], [-0.98, 4.15, 29.01], [-1.96, 5.99, 29.04], [-8.79, 5.07, 27.02], [-0.01, 6.91, 26.92], [-0.98, 4.15, 26.93], [-1.96, 5.99, 24.96], [-8.8, 5.07, 24.96], [-0.01, 6.91, 23.08], [-0.98, 4.13, 22.97], [-8.8, 5.05, 22.9], [-0.01, 6.91, 21.02], [-0.97, 4.14, 20.85], [-1.96, 5.98, 20.91], [-8.7, 5.23, 18.98], [-0.01, 6.91, 18.97], [-0.83, 4.21, 18.77], [-7.81, 7.83, 32.92], [-4.9, 6.91, 33.05], [-5.87, 8.75, 31.14], [-6.84, 5.99, 31.13], [-4.89, 6.91, 31.03], [-5.86, 8.75, 29.02], [-6.84, 5.99, 29.01], [-7.82, 7.83, 29.04], [-4.89, 6.91, 27.02], [-5.87, 8.75, 26.92], [-6.84, 5.99, 26.93], [-7.82, 7.83, 24.96], [-4.89, 6.91, 24.96], [-5.88, 8.74, 22.97], [-6.82, 5.97, 23.02], [-4.89, 6.91, 22.9], [-5.89, 8.76, 20.87], [-6.81, 6.0, 20.95], [-7.82, 7.84, 20.91], [-4.89, 6.91, 18.76], [-5.97, 8.76, 18.75], [-6.7, 5.87, 18.83], [-0.0, 2.31, 32.92], [-6.85, 1.39, 33.05], [-7.82, 3.23, 31.14], [-8.8, 0.47, 31.13], [-6.84, 1.39, 31.03], [-7.82, 3.22, 29.02], [-8.79, 0.47, 29.01], [-0.01, 2.31, 29.04], [-6.84, 1.39, 27.02], [-7.82, 3.23, 26.92], [-8.79, 0.46, 26.93], [-0.01, 2.31, 24.96], [-6.84, 1.39, 24.96], [-7.81, 3.22, 22.96], [-8.8, 0.48, 22.97], [-6.85, 1.38, 22.88], [-7.8, 3.21, 20.86], [-8.81, 0.48, 20.85], [-0.01, 2.31, 20.84], [-6.87, 1.5, 18.79], [-7.69, 3.36, 18.73], [-8.94, 0.4, 18.77], [-5.86, 4.15, 32.92], [-2.95, 3.23, 33.05], [-3.91, 5.07, 31.14], [-4.89, 2.31, 31.13], [-2.94, 3.23, 31.03], [-3.91, 5.06, 29.02], [-4.89, 2.31, 29.01], [-5.87, 4.15, 29.04], [-2.94, 3.23, 27.02], [-3.91, 5.07, 26.92], [-4.89, 2.3, 26.93], [-5.86, 4.15, 24.96], [-2.94, 3.23, 24.96], [-3.9, 5.07, 22.98], [-4.89, 2.31, 23.0], [-2.93, 3.23, 22.88], [-3.89, 5.05, 20.87], [-4.89, 2.31, 20.93], [-5.84, 4.15, 20.9], [-2.91, 3.11, 18.79], [-3.8, 5.06, 18.75], [-4.89, 2.3, 18.82], [-3.91, 0.47, 32.92], [-1.0, 8.75, 33.05], [-1.96, 1.39, 31.14], [-2.94, 7.83, 31.13], [-0.98, 8.75, 31.03], [-1.96, 1.38, 29.02], [-2.93, 7.83, 29.01], [-3.92, 0.47, 29.04], [-0.98, 8.75, 27.02], [-1.96, 1.39, 26.92], [-2.94, 7.83, 26.93], [-3.91, 0.46, 24.96], [-0.99, 8.75, 24.96], [-1.96, 1.39, 22.96], [-2.95, 7.85, 23.02], [-0.98, 8.76, 22.9], [-1.98, 1.41, 20.86], [-2.97, 7.81, 20.95], [-3.93, 0.46, 20.9], [-1.08, 8.59, 18.98], [-2.08, 1.25, 18.73], [-3.07, 7.94, 18.83]], "largest_force_eV_per_A": 0.075}, "run_times": ["structure search with the learned potential PET-MAD and D3 (170 atoms): 322 s on 16 vCPUs (AMD EPYC).", "r²SCAN+rVV10 relaxation of a slab in our DFT code, 5 runs (60 to 170 atoms): 74 to 461 s each on 16 vCPUs (AMD EPYC, Intel Xeon).", "r²SCAN+rVV10 single point of a slab in our DFT code, 2 runs (170 atoms): 198 to 279 s each on 60 vCPUs (AMD EPYC).", "r²SCAN+rVV10 single point of a slab in our DFT code, 3 runs (60 to 110 atoms): 99 to 175 s each on 16 vCPUs (AMD EPYC, Intel Xeon)."]}